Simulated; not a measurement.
{"formula": "Zr4NbC5", "space_group": "I4/mmm", "property": "shifts of the vibrations at Γ with pressure", "method": {"name": "harmonic modes at Γ, from force constants by perturbation theory in r²SCAN, in cells with 2% less and more volume, with the shape and atoms relaxed", "program": "The DFT code, with our own scripts for the modes and their slopes", "known_error": "In our only test on a metal, Sb, the slope was nearly twice the measured one, while in 14 insulators without moments, half of 62 measured slopes, all under 10 cm⁻¹ per GPa, were met within 0.4."}, "notes": ["A Grüneisen parameter is −d ln ν/d ln V, and a slope is that times the frequency over the bulk modulus, both at zero pressure and 0 K.", "In our tests, two codes' Grüneisen parameters differed by up to 0.15 for lines above 170 cm⁻¹, and mostly by up to 0.4 for those from 90 to 150, and none under 90 was compared. For a line near 90 cm⁻¹ that pressure softens fast, they were −5.9 and −4.4.", "In our tests on 20 non-magnetic metals in r²SCAN, 1.5 times the k-points along each axis changed the highest line's Grüneisen parameter by 3% or less in 18, and by 10 and 14% in the other two.", "The k-points can move a metal's low modes far: in our tests a denser mesh raised one by half in one metal, and made a large imaginary one real in another."], "caution": "Some of these results are doubtful; see the notes after them.", "values": {"highest_mode_slope_cm-1_per_GPa": 2.8, "highest_mode_gruneisen_parameter": 1.07, "least_gruneisen_parameter_of_modes_from_50_cm-1": 0.7, "modes": [{"frequency_cm-1": 126, "symmetry": "Eu", "allowed_in": "infrared", "gruneisen_parameter": 0.9, "slope_cm-1_per_GPa": 0.5, "kinetic_energy_and_motion": "Zr 58%, Nb 37%"}, {"frequency_cm-1": 131, "symmetry": "Eg", "allowed_in": "Raman", "gruneisen_parameter": 0.7, "slope_cm-1_per_GPa": 0.4, "kinetic_energy_and_motion": "Zr 94%"}, {"frequency_cm-1": 182, "symmetry": "A2u", "allowed_in": "infrared", "gruneisen_parameter": 2.37, "slope_cm-1_per_GPa": 1.8, "kinetic_energy_and_motion": "Zr 55%, Nb 42%"}, {"frequency_cm-1": 197, "symmetry": "A1g", "allowed_in": "Raman", "gruneisen_parameter": 2.01, "slope_cm-1_per_GPa": 1.6, "kinetic_energy_and_motion": "Zr 97%"}, {"frequency_cm-1": 204, "symmetry": "Eg", "allowed_in": "Raman", "gruneisen_parameter": 1.48, "slope_cm-1_per_GPa": 1.2, "kinetic_energy_and_motion": "Zr 99%"}, {"frequency_cm-1": 205, "symmetry": "Eu", "allowed_in": "infrared", "gruneisen_parameter": 1.87, "slope_cm-1_per_GPa": 1.6, "kinetic_energy_and_motion": "Zr 57%, Nb 43%"}, {"frequency_cm-1": 249, "symmetry": "A2u", "allowed_in": "infrared", "gruneisen_parameter": 2.31, "slope_cm-1_per_GPa": 2.4, "kinetic_energy_and_motion": "Zr 60%, Nb 38%"}, {"frequency_cm-1": 256, "symmetry": "A1g", "allowed_in": "Raman", "gruneisen_parameter": 2.24, "slope_cm-1_per_GPa": 2.4, "kinetic_energy_and_motion": "Zr 99%"}, {"frequency_cm-1": 383, "symmetry": "Eu", "allowed_in": "infrared", "gruneisen_parameter": 2.57, "slope_cm-1_per_GPa": 4.0, "kinetic_energy_and_motion": "C 95%; stretches Nb–C"}, {"frequency_cm-1": 448, "symmetry": "A2u", "allowed_in": "infrared", "gruneisen_parameter": 1.99, "slope_cm-1_per_GPa": 3.7, "kinetic_energy_and_motion": "C 89%; stretches Zr–C"}, {"frequency_cm-1": 458, "symmetry": "Eg", "allowed_in": "Raman", "gruneisen_parameter": 1.82, "slope_cm-1_per_GPa": 3.4, "kinetic_energy_and_motion": "C 98%; stretches Zr–C"}, {"frequency_cm-1": 459, "symmetry": "Eu", "allowed_in": "infrared", "gruneisen_parameter": 1.9, "slope_cm-1_per_GPa": 3.6, "kinetic_energy_and_motion": "C 93%; stretches Zr–C"}, {"frequency_cm-1": 488, "symmetry": "Eg", "allowed_in": "Raman", "gruneisen_parameter": 1.73, "slope_cm-1_per_GPa": 3.5, "kinetic_energy_and_motion": "C 96%; stretches Zr–C"}, {"frequency_cm-1": 496, "symmetry": "Eu", "allowed_in": "infrared", "gruneisen_parameter": 1.71, "slope_cm-1_per_GPa": 3.5, "kinetic_energy_and_motion": "C 95%; stretches Zr–C"}, {"frequency_cm-1": 551, "symmetry": "A1g", "allowed_in": "Raman", "gruneisen_parameter": 1.31, "slope_cm-1_per_GPa": 3.0, "kinetic_energy_and_motion": "C 97%"}, {"frequency_cm-1": 558, "symmetry": "A2u", "allowed_in": "infrared", "gruneisen_parameter": 1.24, "slope_cm-1_per_GPa": 2.8, "kinetic_energy_and_motion": "C 98%; stretches Zr–C"}, {"frequency_cm-1": 577, "symmetry": "A1g", "allowed_in": "Raman", "gruneisen_parameter": 1.18, "slope_cm-1_per_GPa": 2.8, "kinetic_energy_and_motion": "C 99%; stretches Zr–C"}, {"frequency_cm-1": 646, "symmetry": "A2u", "allowed_in": "infrared", "gruneisen_parameter": 1.07, "slope_cm-1_per_GPa": 2.8, "kinetic_energy_and_motion": "C 97%; stretches Zr–C"}], "bulk_modulus_GPa": 244, "percent_change_of_axes_for_1_percent_of_volume": {"a": 0.33, "c": 0.33}}, "structure": {"cell": {"a": 3.3, "c": 23.276}, "sites": [["Zr", "4e", 0, 0, 0.1995], ["Zr", "4e", 0, 0, 0.4015], ["Nb", "2a", 0, 0, 0], ["C", "2b", 0, 0, 0.5], ["C", "4e", 0, 0, 0.0963], ["C", "4e", 0, 0, 0.3007]], "relaxed_in": "r²SCAN", "starting_structure": "a calculated one, made by putting other elements into a structure from the Materials Project or the Crystallography Open Database and relaxing it with the learned potential PET-OMat"}, "ground_state": {"method": "r²SCAN", "program": "dft", "energy_above_hull_meV_per_atom": 17, "magnetic_order": "none"}, "notes_on_the_results": {"notes": ["If it's really a metal, free electrons largely hide the infrared lines.", "A separate calculation of its harmonic spectrum, by frozen waves, found no imaginary mode at its own wavevectors."]}, "run_times": {"this_property": ["r²SCAN relaxation in a fixed cell, 5 runs (10 atoms, 675 k-points): from 7 s (2 steps) to 15 s (3 steps) on 16 vCPUs, summing to 47 s.", "r²SCAN DFPT Γ-point phonons with their ground state, 3 runs (10 atoms, 675 k-points): 19 to 21 min each on 16 vCPUs (Intel Xeon), summing to 58 min.", "Together these used 16 vCPU-hours."]}}